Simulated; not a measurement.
{"formula": "Mn22AlC6", "space_group": "Fm-3m", "property": "orbital make-up of the electronic states", "method": {"name": "r²SCAN, with Löwdin's projections of the states", "program": "our DFT code", "known_error": "In our tests on 61 crystals, our DFT code and VASP agreed within 0.05 eV on a centre and 1 point on a share nine times in ten, but another choice of orbitals often changes a share by 10 to 60% of itself, and typically moves a centre by 0.1 eV, or by 0.3 for an early metal's d and 0.7 for a metal's p."}, "notes": ["Our DFT code projects the states on free atoms' orbitals, made orthogonal by Löwdin's method, and our own script averages over energy, so counts and shares are approximate.", "A shell's centre is the mean energy of the middle 80% of its filled states, over all its element's atoms, and its marks are the means around their 10% and 90% points. Its count includes its share of the bonds, so a formally empty shell has one too.", "Energies are from the Fermi level, and states are counted down to −12 eV, or −17 for Al 3p and C 2p. A shell may have gaps between its marks, so its centre is a mean and needn't be a level. Weight in a distant band can pull a mark far out, and the centre too.", "Densities of states are of both spins, and are converged to about 5%, except beside narrow peaks and in dips. Those at the Fermi level are averaged over about 0.1 eV, so beside a steep edge they take in its tail.", "The rest of the states lies in shells that aren't named, such as most elements' outer s, or in no orbital, as between the atoms. Most metals' empty p shells aren't projected on, so their neighbours' counts and shares take in part of that weight.", "The remaining notes are on the crystal's structure and ground state.", "r²SCAN can give a metal moments that are too large, or that the real one lacks, and can choose the wrong order.", "r²SCAN's large moments on Mn made several metals' volumes over 5% too large in our tests."], "caution": "The crystal's structure or ground state is in some doubt; see the notes after the results.", "structure": {"cell": {"a": 10.709}, "sites": [["Mn", "8c", 0.25, 0.25, 0.25], ["Mn", "32f", 0.3829, 0.3829, 0.3829], ["Mn", "48h", 0, 0.1698, 0.1698], ["Al", "4a", 0, 0, 0], ["C", "24e", 0.2854, 0, 0]], "relaxed_in": "r²SCAN", "starting_structure": "a calculated one from the Alexandria database"}, "values": {"filled_shells": {"Mn 3d": {"electrons_per_atom": 5.7, "centre_eV": -2.89, "lower_mark_eV": -5.2, "upper_mark_eV": -0.8}, "Al 3p": {"electrons_per_atom": 2.6, "centre_eV": -3.83, "lower_mark_eV": -8.2, "upper_mark_eV": -0.7}, "C 2p": {"electrons_per_atom": 3.5, "centre_eV": -5.34, "lower_mark_eV": -7.2, "upper_mark_eV": -2.4}}, "states_at_the_fermi_level_per_eV_per_atom": 0.61, "mean_states_per_eV_per_atom_in_ranges_from_the_fermi_level": {"−1.5 to 0 eV": 0.67, "−0.3 to 0 eV": 0.4, "0 to 0.3 eV": 0.78, "0 to 1.5 eV": 0.94}, "shares_at_the_fermi_level_percent": {"Mn 3d": 87, "C 2p": 4, "Al 3p": 1, "the rest": 8}, "states_at_the_fermi_level_per_eV_per_atom_of_its_element": {"Mn 3d": 0.71, "Al 3p": 0.23, "C 2p": 0.11}}, "ground_state": {"method": "r²SCAN", "program": "our DFT code", "energy_above_hull_meV_per_atom": 88, "magnetic_order": "antiferromagnetic"}, "notes_on_the_results": {"notes": ["Within 1.5 eV of the Fermi level the density of states, per eV and atom and averaged over about 0.1 eV, is highest (1.27) at +1.45 eV. Within 1.5 eV of the Fermi level it is lowest (0.37) at −0.25 eV.", "The remaining notes are on the crystal's structure and ground state.", "In its magnetic order, a distortion strains the crystal by up to 1.8% and shifts atoms by up to 0.07 Å, which is averaged out in the structure that is given."]}, "run_times": {"this_property": ["Our DFT code, r²SCAN single point with density of states (29 atoms, 7×7×7 k-mesh, 12×12×12 k-mesh for the density of states, spin-polarised): 6.9 min on 16 vCPUs (AMD EPYC)."]}}